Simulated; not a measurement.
{"formula": "VGe2", "space_group": "P6_222", "property": "magnetic moments under pressure", "method": {"name": "r²SCAN, from cells of slightly less and more volume with the shape and atoms relaxed, at 0 K", "program": "dft", "known_error": "In our tests of r²SCAN on three strongly magnetic metals, the net moment's fall with pressure was within 12% of the measured one in two of them, but three times too small in YFe₂, and in 29 crystals whose d ln m/d ln V was 1 or more, another meta-GGA found no magnetic order in half, and typically differed by a factor of two in the rest."}, "caution": "The crystal's structure or ground state is in some doubt; see the notes after the results.", "structure": {"cell": {"a": 4.775, "c": 6.582}, "sites": [["V", "3c", 0.5, 0, 0], ["Ge", "6i", 0.1662, 0.3324, 0]], "relaxed_in": "r²SCAN", "starting_structure": "a calculated one from the Materials Project"}, "values": {"log_moment_slope_with_log_volume": 3.67, "hydrostatic_bulk_modulus_GPa": 143}, "ground_state": {"method": "r²SCAN", "program": "dft", "energy_above_hull_meV_per_atom": 95, "magnetic_order": "ferromagnetic"}, "notes_on_the_results": {"notes": ["With 2% less and more volume (steps of 0.02 in ln V), and the shape and atoms relaxed, in the same magnetic order, the pressure changes by +3.00 and −2.72 GPa, which is a bulk modulus of 143 GPa. Each 1% of volume changes a by 0.37% and c by 0.27%.", "The integral of the spin density's size, which is 0.18 μB per atom, changes by −6.86% when squeezed and by +7.83% when stretched, so d ln m/d ln V is 3.67. The net moment changes by −0.021 and +0.024 μB per formula unit.", "The remaining notes are on the crystal's structure and ground state.", "Learned potentials relaxed some other structures of this formula and put them higher, and DFT didn't calculate them, so one may still be lower.", "DFT often gives a metal weak moments that the real one lacks, so this one's may not be real."]}, "run_times": {"this_property": ["r²SCAN relaxation in a fixed cell, 5 runs (9 atoms, 968 k-points, spin-polarised): from 59 s to 1.9 min (both of those: 1 step) on 16 vCPUs, summing to 7.2 min."]}}